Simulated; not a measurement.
{"formula": "YbZr2H7", "space_group": "I4mm", "property": "optical response and colour of a metal", "method": {"name": "r²SCAN", "program": "dft", "known_error": "In our tests on 21 metals, its reflectance near 633 nm missed the measured one by 4 percentage points in the median, but by 19 to 28 in copper, TiN and AuAl₂, and in an earlier test by 38 in VN."}, "notes": ["The spectrum is that of independent particles, without local fields or spin–orbit coupling. The free electrons' damping isn't calculated, but taken as 0.1 eV. The transitions between bands are smeared by 0.1 eV, and their lifetimes, which would smooth peaks and dips, are left out.", "A reflectance is a flat surface's at normal incidence, and the colour is that of its mirror reflection in daylight. They and ε are means over polarisations. The film is free-standing and has that mean ε, and the sunlight is AM1.5G. The sphere is far smaller than the wavelength, and a value for a range is a mean over photon energy.", "Correlation, which makes the electrons of a narrow f band heavier, is left out, so the real plasma energies are probably lower. r²SCAN misplaces the f levels of Yb, so the transitions from or to them are unreliable.", "The lowest plasmon is taken as the first energy at which ε₁ rises through zero with an ε₂ under 2, or under 5 if that zero is sharp. The strongest peak of energy loss can lie far higher. Over 8 eV ε₁ often grazes zero, so the plasmon can be many eV wide, and another zero could have counted. Its energy hasn't been tested against measurement.", "The remaining notes are on the crystal's structure and ground state.", "r²SCAN binds trivalent Yb too weakly, by about 0.6 eV for each Yb atom beyond its usual error, and divalent YbCl₂ by 0.4, in our tests against measurement. It also puts Yb's filled 4f levels too high, which narrows the gap of a compound of divalent Yb or closes it."], "caution": "The crystal's structure or ground state is in some doubt; see the notes after the results.", "values": {"unscreened_plasma_energy_of_free_electrons_eV": 2.67, "least_unscreened_plasma_energy_over_polarisations_eV": 0.54, "polarisation_of_plasmon_and_onset": "across c", "lowest_plasmon_eV": 18.18, "interband_onset_eV": null, "reflectance_percent": {"450 nm": 38, "550 nm": 38, "633 nm": 44, "650 nm": 45}, "permittivity_at_633_nm": {"ε1": 0.2, "ε2": 11}, "interband_ε2": {"0.5 eV": 58, "0.75 eV": 34, "1 eV": 21, "1.25 eV": 20, "1.5 eV": 15, "2 eV": 10, "3 eV": 8.4, "5 eV": 5.1}, "colour_CIELAB": {"L*": 69, "a*": 3, "b*": 2, "C*": 3}, "sunlight_absorbed_by_an_opaque_piece_percent": 52, "daylight_through_a_10_nm_film_percent": 41, "width_of_hyperbolic_range_eV": 0.0, "absorption_of_a_small_sphere_in_water_um2_per_um3": {"400 to 700 nm": 22, "700 to 1350 nm": 8.3}, "mean_interband_ε2_from_800_to_2500_nm": 27}, "structure": {"cell": {"a": 3.425, "c": 15.163}, "sites": [["Yb", "2a", 0, 0, 0], ["Zr", "2a", 0, 0, 0.3265], ["Zr", "2a", 0, 0, 0.6667], ["H", "2a", 0, 0, 0.5193], ["H", "4b", 0, 0.5, 0.0987], ["H", "4b", 0, 0.5, 0.2481], ["H", "4b", 0, 0.5, 0.4032]], "relaxed_in": "r²SCAN", "starting_structure": "a guess, made by putting other elements into another crystal's structure, and relaxing or resizing it with learned potentials"}, "ground_state": {"method": "r²SCAN", "program": "dft", "energy_above_hull_meV_per_atom": 0, "magnetic_order": "none"}, "notes_on_the_results": {"notes": ["The free electrons' plasma energy is 2.67 eV (3.2 across c and 0.5 along c). The plasmon is given for light polarised across c, where the crystal conducts best. That polarisation's ε₁ first rises through zero at 2.07 eV, but with an ε₂ of 8.8 that is too damped to count as a plasmon. The lowest zero that is sharp, or has little loss, is the plasmon at 18.18 eV.", "Up to 8 eV, the mean ε₂ of the transitions between bands has local peaks of 57 at 0.5 eV and 6.2 at 5.4 eV. For light polarised across c, the ε₂ of the transitions between bands is already over 1 at 0.3 eV, the lowest energy that is looked at, so no onset is given. A clear window, in which it stays under 1 just above the plasmon, is looked for only where the plasmon lies under 5 eV.", "At 633 nm, by axis, ε is −0.91 + 9.7i across c and 2.4 + 13i along c.", "Between 0.5 and 5 eV, a small sphere of it in water absorbs with its most prominent peak at 4.32 eV, where its cross-section for each volume is 45 μm² per μm³ and ε is 1.4 + 4.3i for the polarisation that absorbs most. The sphere's plasmon needs ε₁ near −3.5 and a small ε₂.", "From 0.3 eV, the lowest energy that is looked at, to 2.06 eV, ε₁ is negative for one polarisation and positive for another, and that is the widest of several such stretches. But to count as hyperbolic it has to be larger in size than ε₂ in both, and no such range is 0.05 eV wide. Within that stretch it comes nearest at 0.30 eV, where ε is −35 + 64i across c and 64 + 24i along c.", "The remaining notes are on the crystal's structure and ground state.", "Spin–orbit coupling takes the ground state's density of states at the Fermi level from 0.10 to 0.60 per eV per atom. So large a change may come from a sharp peak, and is then unreliable."]}, "run_times": {"this_property": ["r²SCAN single point with independent-particle optics (10 atoms, 675 k-points, 75 bands, k·p interpolation between the k-points): 42 s on 4 vCPUs (AMD EPYC)."]}}